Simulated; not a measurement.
{"formula": "Mg8Au2In", "space_group": "Imm2", "property": "Mössbauer parameters", "of": {"nucleus": "197Au"}, "method": {"name": "r²SCAN", "program": "dft", "known_error": "Those of linear gold(I) were 11 to 38% too small, and those of square-planar gold(III) up to 1.9 mm/s off, most of all where the measured one is near zero."}, "notes": ["Spin–orbit coupling is left out, which can move the gradients at and beside Au and In. In our tests it moved some heavy elements' by next to nothing, and Bi's in Bi₂Se₃ by over half.", "The line was fitted to shifts from −1.47 to +2.45 mm/s, so one outside that range may be further off."], "structure": {"cell": {"a": 4.701, "b": 14.289, "c": 6.738}, "sites": [["Mg", "2a", 0, 0, 0], ["Mg", "2b", 0, 0.5, 0.2166], ["Mg", "4d", 0, 0.1673, 0.6819], ["Mg", "4d", 0, 0.2049, 0.1349], ["Mg", "4d", 0, 0.3858, 0.8278], ["Au", "4d", 0, 0.3382, 0.4336], ["In", "2a", 0, 0, 0.4298]], "relaxed_in": "r²SCAN", "starting_structure": "a calculated one from the Alexandria database"}, "values": {"sites": {"Au": {"isomer_shift_mm_per_s": null, "quadrupole_splitting_mm_per_s": 0.79, "Vzz_1e21_V_per_m2": 7.37, "asymmetry": 0.3, "Vzz_axis": "at 46° to its shortest bond (to Mg)"}}}, "ground_state": {"method": "r²SCAN", "program": "dft", "energy_above_hull_meV_per_atom": 46, "magnetic_order": "none"}, "notes_on_the_results": {"notes": ["The parameters are for atoms at rest. Velocities are for the γ ray of 77.3 keV. The splitting has the sign of eQVzz, for the ground level's tabulated quadrupole moment Q of +547 mb (Stone, IAEA, INDC(NDS)-0833, 2021).", "At Au the isomer shift comes out as +5.04 mm/s.", "By Löwdin's projections in the DFT code, Au's d orbitals hold 9.82 electrons, and dxy + dx²−y² − (dxz + dyz)/2 − dz² is −0.02, with z along the axis of Vzz. These counts move charge from anions to cations, so they compare only between sites with like neighbours, and to about 0.03 electron. A positive imbalance makes Vzz more positive, but uneven p orbitals, which aren't counted, often outweigh it.", "The isomer shift is against a source in Pt, from the density at the nucleus by a straight line that is fitted to the measured shifts of 12 sites. It misses those by nearly a fifth of their range, so the shift isn't given as a value.", "The remaining notes are on the crystal's structure and ground state.", "The crystal's relaxation began in space group C2 with 11 atoms in the primitive cell, and ended within 0.03 Å of the higher symmetry of space group Imm2."]}, "run_times": {"this_property": ["r²SCAN single point with electric field gradients (11 atoms, 960 k-points): 64 s on 4 vCPUs (AMD EPYC).", "r²SCAN single point with electric field gradients on a coarser k-mesh as a check (11 atoms, 384 k-points): 55 s on 4 vCPUs (Intel Xeon).", "r²SCAN single point (11 atoms, 384 k-points): 21 s on 16 vCPUs (AMD EPYC).", "Together these used 14 vCPU-minutes."]}}